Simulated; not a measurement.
{"formula": "Li2MgZnCl6", "space_group": "R3", "property": "band gap", "method": {"name": "HSE06, without phonons or spin–orbit coupling, but for the values that name the coupling", "program": "dft"}, "notes": ["HSE06's band edges were sought on its k-mesh, at points where the ground state's bands lie at or near their edges, and where its own levels pointed to a narrower gap. So a place that symmetry doesn't fix is usually taken from those bands, and is only rough.", "Coordinates of k are in the reciprocal axes of the conventional cell."], "values": {"band_gap_eV": 5.64, "gap_type": "indirect, but nearly direct", "valence_top_at": "near k = (0.17, 0.12, 0.07)", "conduction_bottom_at": "Γ", "least_direct_gap_eV": 5.65, "least_direct_gap_at": "Γ", "band_gap_with_spin_orbit_eV": 5.62}, "structure": {"cell": {"a": 6.274, "c": 17.167}, "sites": [["Li", "3a", 0, 0, 0], ["Li", "3a", 0, 0, 0.497], ["Mg", "3a", 0, 0, 0.6922], ["Zn", "3a", 0, 0, 0.1941], ["Cl", "9b", 0.0236, 0.344, 0.2648], ["Cl", "9b", 0.0265, 0.6761, 0.7662]], "relaxed_in": "r²SCAN", "starting_structure": "a calculated one from the Alexandria database"}, "ground_state": {"method": "r²SCAN", "program": "dft", "energy_above_hull_meV_per_atom": 43, "band_gap_eV": 4.86, "magnetic_order": "none"}, "notes_on_the_results": {"notes": ["At their nearest, the two edges' k-points lie 0.29 Å⁻¹ apart.", "The gap with spin–orbit coupling is HSE06's, less the 0.02 eV that the coupling takes from the gap in r²SCAN on this structure."], "on_the_method": {"known_error": "In our tests on ten ionic halides to which it gave 4 to 6 eV, HSE06 was 1.1 to 2.6 eV narrower than the measured band gap."}}, "run_times": {"this_property": ["HSE06 single point with band energies (10 atoms, 3×3×3 k-mesh, bands at 4 k-points): 36 s on 16 vCPUs (Intel Xeon).", "r²SCAN+SOC single point with band energies (10 atoms, 4×4×4 k-mesh, with a search for the band edges over many further k-points): 24 s on 16 vCPUs (Intel Xeon).", "Together these used 16 vCPU-minutes.", "Of these, the runs added for a study of the band edges with spin–orbit coupling (methods run: r²SCAN+SOC) used 6.4 vCPU-minutes.", "A calculation may also rest on runs that weren't added for it."]}}